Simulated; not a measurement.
{"formula": "KAgCr2O7", "space_group": "Pnma", "property": "elastic stiffness", "method": {"name": "r²SCAN, from the stresses under strains of about 1% with the atoms relaxed, at 0 K", "program": "dft", "known_error": "In our tests of r²SCAN on semiconductors and insulators without moments, the bulk modulus was typically 6% from the measured one (167 crystals), and the shear modulus 4%, mostly too high (57)."}, "notes": ["The constants are the independent ones, in Voigt's notation, with x along a and y in the plane of a and b.", "The remaining notes are on the crystal's structure and ground state.", "The gap in r²SCAN is typically 20 to 30% too narrow, by our tests."], "values": {"bulk_modulus_GPa": null, "shear_modulus_GPa": null, "young_modulus_GPa": null, "poisson_ratio": null, "elastically_stable": false, "elastic_constants_GPa": {"C11": 46.8, "C12": 28.1, "C13": 15.7, "C22": 76.4, "C23": 17.9, "C33": 39.6, "C44": -8.7, "C55": 11.3, "C66": 17.3}, "density_g_per_cm3": 3.67}, "structure": {"cell": {"a": 15.179, "b": 5.82, "c": 7.446}, "sites": [["K", "4c", 0.2106, 0.25, 0.1455], ["Ag", "4c", 0.4512, 0.25, 0.3437], ["Cr", "4c", 0.1462, 0.25, 0.6766], ["Cr", "4c", 0.4425, 0.25, 0.8064], ["O", "4c", 0.0418, 0.25, 0.5725], ["O", "4c", 0.223, 0.25, 0.5305], ["O", "4c", 0.3615, 0.25, 0.9424], ["O", "8d", 0.057, 0.5208, 0.1794], ["O", "8d", 0.1513, 0.0223, 0.8033]], "relaxed_in": "r²SCAN", "starting_structure": "a measured one from the Crystallography Open Database"}, "ground_state": {"method": "r²SCAN", "program": "dft", "energy_above_hull_meV_per_atom": 0, "magnetic_order": "none"}, "notes_on_the_results": {"notes": ["The crystal is mechanically unstable, and has no moduli: the strain ε₄ lowers its energy."]}, "run_times": {"this_property": ["r²SCAN relaxation in a fixed cell for the elastic constants, 7 runs (44 atoms, 36 k-points): from 10 s (1 step) to 2.0 min (6 steps) on 16 vCPUs, summing to 10 min."]}}